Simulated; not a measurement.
{"formula": "Rb2LiSb", "space_group": "Cmcm", "property": "orbital make-up of the electronic states", "method": {"name": "r²SCAN+rVV10, with Löwdin's projections of the states", "program": "our DFT code", "known_error": "In our tests on 61 crystals, our DFT code and VASP agreed within 0.05 eV on a centre and 1 point on a share nine times in ten, but another choice of orbitals often changes a share by 10 to 60% of itself, and typically moves a centre by 0.1 eV, or by 0.3 for an early metal's d and 0.7 for a metal's p."}, "notes": ["Our DFT code projects the states on free atoms' orbitals, made orthogonal by Löwdin's method, and our own script averages over energy, so counts and shares are approximate.", "A shell's centre is the mean energy of the middle 80% of its filled states, over all its element's atoms, and its marks are the means around their 10% and 90% points. Its count includes its share of the bonds, so a formally empty shell has one too.", "Energies are from the valence-band top, and states are counted down to −17 eV. A shell may have gaps between its marks, so its centre is a mean and needn't be a level. Weight in a distant band can pull a mark far out, and the centre too.", "The shares of the highest filled and the lowest empty state are means over any states that are degenerate with them. Those within 0.3 eV can differ, since a flatter band nearby can outweigh that state.", "These states are calculated without spin–orbit coupling, which would split Rb 4p and Sb 5p.", "The remaining notes are on the crystal's structure and ground state.", "The gap in r²SCAN+rVV10 is typically 20 to 30% too narrow, by our tests."], "caution": "Some of these results are doubtful; see the notes after them.", "structure": {"cell": {"a": 10.976, "b": 8.736, "c": 6.449}, "sites": [["Rb", "8g", 0.1672, 0.366, 0.25], ["Li", "4a", 0, 0, 0], ["Sb", "4c", 0, 0.7555, 0.25]], "relaxed_in": "r²SCAN+rVV10", "starting_structure": "a calculated one, made by putting other elements into a structure from the Materials Project or the Crystallography Open Database and relaxing it with the learned potential PET-OMat"}, "values": {"filled_shells": {"Rb 4p": {"electrons_per_atom": 6.0, "centre_eV": -11.87, "lower_mark_eV": -12.1, "upper_mark_eV": -11.6}, "Sb 5s": {"electrons_per_atom": 1.7, "centre_eV": -7.32, "lower_mark_eV": -7.4, "upper_mark_eV": -7.2}, "Sb 5p": {"electrons_per_atom": 4.8, "centre_eV": -0.41, "lower_mark_eV": -1.0, "upper_mark_eV": -0.1}}, "shares_within_0.3_eV_of_the_valence_band_top_percent": {"Sb 5p": 90, "the rest": 10}, "shares_within_0.3_eV_of_the_conduction_band_bottom_percent": {"Sb 5s": 23, "Sb 5p": 11, "the rest": 66}, "shares_of_the_highest_filled_state_percent": {"Sb 5p": 92, "the rest": 8}, "shares_of_the_lowest_empty_state_percent": {"Sb 5s": 26, "Sb 5p": 2, "the rest": 72}}, "ground_state": {"method": "r²SCAN+rVV10", "program": "our DFT code", "energy_above_hull_meV_per_atom": 1, "magnetic_order": "none"}, "notes_on_the_results": {"notes": ["The highest energy at which Rb 4p holds most of the states is −11.57 eV, and the next band begins 4.05 eV above that.", "The rest of the states lies in shells that aren't named, such as most elements' outer s, or in no orbital, as between the atoms. At the conduction-band bottom it is so large that the named shells are a poor description. Most metals' empty p shells aren't projected on, so their neighbours' counts and shares take in part of that weight."]}, "run_times": {"this_property": ["Our DFT code, r²SCAN+rVV10 single point with density of states (8 atoms, 4×4×4 k-mesh, 576-point k-mesh for the density of states): 30 s on 16 vCPUs (Intel Xeon)."]}}